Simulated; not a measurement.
{"formula": "Mg2BiH", "space_group": "Pnma", "property": "Bader charges", "method": {"name": "r²SCAN, with Bader's analysis of the density", "program": "our DFT code", "known_error": "In our tests on over 100 crystals, our DFT code's and VASP's mean charges of an element differed by 0.01 e in the median, and by about 0.3 e at most, in perchlorates, where our DFT code's match a calculation with all the electrons."}, "notes": ["A Bader charge is not an oxidation state: in a salt it's usually smaller, and in an alloy it also counts how the atoms share the space.", "Our own script averages the atoms' charges, and gives any maximum of the density on a bond between two like atoms of a non-metal or metalloid to those atoms.", "The values leave out spin–orbit coupling.", "The remaining notes are on the crystal's structure and ground state.", "Without spin–orbit coupling, the gap in r²SCAN of a compound of Pb, Bi or Po can be far wider than the real one, as it is in PbTe and Bi₂Te₃.", "With spin–orbit coupling a gap in r²SCAN is usually too narrow, so it needn't be nearer the real one than the gap without."], "structure": {"cell": {"a": 8.346, "b": 5.829, "c": 6.607}, "sites": [["Mg", "4a", 0, 0, 0], ["Mg", "4c", 0.1067, 0.25, 0.4411], ["Bi", "4c", 0.3036, 0.25, 0.8284], ["H", "4c", 0.4894, 0.25, 0.3171]], "relaxed_in": "r²SCAN", "starting_structure": "a calculated one from the Alexandria database"}, "values": {"mean_charges_e": {"Mg": 1.59, "Bi": -2.23, "H": -0.95}, "mean_basin_volumes_Å3": {"Mg": 7.1, "Bi": 53.2, "H": 12.9}}, "ground_state": {"method": "r²SCAN", "program": "our DFT code", "energy_above_hull_meV_per_atom": 30, "magnetic_order": "none"}, "run_times": {"this_property": ["Our DFT code, r²SCAN single point with Bader charges (16 atoms, 120 k-points): 30 s on 4 vCPUs (Intel Xeon)."]}}